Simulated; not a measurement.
{"formula": "Zr4Nb2C3S3", "space_group": "C2/c", "property": "plasma frequency and Fermi velocity", "method": {"name": "r²SCAN", "program": "The DFT code and BoltzTraP2 26.3.1", "known_error": "In our tests on 28 metals, its plasma frequencies missed the measured ones by 13% in the median and were mostly too high, most of all in the magnets Fe and FeSn, at 1.7 and 2.6 times the measured."}, "notes": ["BoltzTraP2 interpolated the bands from 1145 irreducible k-points. The sums over the Fermi surface are at 300 K, without spin–orbit coupling. The plasma frequency is Drude's, unscreened. All electrons are taken to have one mean free path λ, which isn't calculated. Correlations that make electrons heavier are left out."], "values": {"plasma_frequency_eV": 3.85, "rms_fermi_velocity_1e5_m_per_s": 4.73, "resistivity_times_mean_free_path_1e-16_ohm_m2": 17.0, "lowest_plasma_frequency_eV": 2.16, "highest_plasma_frequency_eV": 4.54, "resistivity_times_mean_free_path_along_best_axis_1e-16_ohm_m2": 12.5, "resistivity_times_mean_free_path_along_worst_axis_1e-16_ohm_m2": 43.4}, "structure": {"cell": {"a": 10.169, "b": 5.88, "c": 12.42, "beta": 105.75}, "sites": [["Zr", "8f", 0.1175, 0.0817, 0.1019], ["Zr", "8f", 0.2151, 0.0838, 0.398], ["Nb", "8f", 0.0545, 0.4153, 0.9091], ["C", "4c", 0.25, 0.25, 0], ["C", "8f", 0.0825, 0.2521, 0.5], ["S", "4e", 0, 0.9039, 0.25], ["S", "8f", 0.1606, 0.4225, 0.2496]], "relaxed_in": "r²SCAN", "starting_structure": "a calculated one from the Open Quantum Materials Database"}, "ground_state": {"method": "r²SCAN", "program": "dft", "energy_above_hull_meV_per_atom": 20, "magnetic_order": "none"}, "notes_on_the_results": {"notes": ["The plasma frequency is 4.54 eV along a, 4.38 along b and 2.16 normal to the ab plane, with a root mean square of 3.85. On their own k-mesh, these sums have 0.38 states per eV and atom at the Fermi level.", "The resistivity times λ is 12.5 × 10⁻¹⁶ Ω m² along a, 13.6 along b and 43.4 normal to the ab plane, with a harmonic mean of 17.0."]}, "run_times": {"this_property": ["r²SCAN single point with band energies, 8 runs (24 atoms, 144 k-points): from 19 s (bands at 72 k-points) to 94 s (bands at 320 k-points) on 16 vCPUs, summing to 6.9 min.", "BoltzTraP2, band interpolation and Boltzmann transport, 4 runs (24 atoms): from 6 s (10 bands, 168 irreducible k-points) to 9 s (10 bands, 1,145 irreducible k-points) on 4 vCPUs (AMD EPYC), summing to 29 s.", "Together these used 1.9 vCPU-hours."]}}